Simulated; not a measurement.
{"formula": "OsSbTe", "space_group": "P2_1/c", "property": "band gap under pressure", "method": {"name": "r²SCAN, from cells of slightly less and more volume with the shape and atoms relaxed, at 0 K", "program": "dft", "known_error": "In our tests of r²SCAN on nine mostly stiff crystals without moments, the gap's dE/d ln V was on average 1.0 eV from the measured one and its dE/dP 7 meV per GPa, though a soft crystal's error per GPa can be many times that."}, "notes": ["The slopes leave out spin–orbit coupling, which can change them."], "caution": "The crystal's structure or ground state is in some doubt; see the notes after the results.", "values": {"gap_slope_with_pressure_meV_per_GPa": 13.1, "gap_slope_with_log_volume_eV": -1.72, "least_direct_gap_slope_with_log_volume_eV": -2.27, "hydrostatic_bulk_modulus_GPa": 131}, "structure": {"cell": {"a": 6.663, "b": 6.564, "c": 6.734, "beta": 113.63}, "sites": [["Os", "4e", 0.2238, 0.0009, 0.2051], ["Sb", "4e", 0.3598, 0.1391, 0.6154], ["Te", "4e", 0.1534, 0.6345, 0.318]], "relaxed_in": "r²SCAN", "starting_structure": "a calculated one from the Materials Project"}, "ground_state": {"method": "r²SCAN", "program": "dft", "energy_above_hull_meV_per_atom": 0, "band_gap_eV": 0.97, "band_gap_with_spin_orbit_eV": 0.92, "magnetic_order": "none"}, "notes_on_the_results": {"notes": ["With 2% less and more volume (steps of 0.02 in ln V), and the shape and atoms relaxed, the pressure changes by +2.75 and −2.50 GPa, which is a bulk modulus of 131 GPa. Each 1% of volume changes a by 0.35%, b by 0.29% and c by 0.33%, and the angles too.", "The r²SCAN gap changes by +35 meV when squeezed and by −34 meV when stretched, so dE/d ln V is −1.72 eV and dE/dP is 13.1 meV per GPa.", "The least direct gap changes by +44 meV when squeezed and by −47 meV when stretched, so its dE/d ln V is −2.27 eV and its dE/dP is 17.3 meV per GPa.", "The remaining notes are on the crystal's structure and ground state.", "Without spin–orbit coupling, a narrow gap in r²SCAN of a compound of Sb, Te, Hg or Tl can be too wide as well as too narrow."]}, "run_times": {"this_property": ["r²SCAN relaxation in a fixed cell, 7 runs (12 atoms, 150 k-points): from 10 s (1 step) to 25 s (5 steps) on 16 vCPUs (AMD EPYC), summing to 2.2 min.", "r²SCAN single point with band energies (12 atoms, 32 k-points, bands at 61 k-points): 21 s on 4 vCPUs (AMD EPYC).", "r²SCAN single point with band energies, 2 runs (12 atoms, 96 k-points, bands at 61 k-points): 9 to 10 s each on 16 vCPUs (AMD EPYC).", "Together these used 42 vCPU-minutes."]}}